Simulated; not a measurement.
{"formula": "PaSb2", "space_group": "P4/nmm", "property": "electron–phonon coupling and superconductivity", "method": {"name": "An attempt at harmonic phonons and their coupling to the electrons by linear response in r²SCAN, without spin–orbit coupling, and then at the isotropic Eliashberg equations, with an assumed μ* of 0.13, the conventional value (arXiv:cond-mat/9604124), which we take at the phonons' root mean square energy", "program": "dft", "known_error": "In our tests on 39 superconductors it gave 0.3 to 5.5 times the measured transition temperature, and typically 1.3 times, on 20 its λ was typically 1.5 times the value inferred from experiment, and a few metals that hardly superconduct, or don't, got transitions of up to 12 K, but no crystal in those tests has f electrons among its bands."}, "notes": ["With an eighth of the points on the mesh for the Fermi surface, λ comes out within 1%. The full mesh's density of states is within 3% of the converged one. The phonons' own mesh wasn't refined. At q = (0, 0, 0.5), q = (0.5, 0, 0.5) and q = (0.5, 0.5, 0.5) in the reciprocal axes of the cell that is given, where a distortion would double the primitive cell, the phonons are merely interpolated, so an instability there could be missed.", "r²SCAN treats the f electrons of Pa as ordinary band electrons, which is wrong where they are nearly localised. Their repulsion, which is left out, makes them heavier, and can break pairs or bind them without phonons, so the real heat capacity and transition may be quite different. Spin–orbit coupling is left out, which may matter with Pa.", "The second relaxation and the linear response have no dispersion forces.", "The remaining notes are on the crystal's structure and ground state.", "Few compounds of Pa have been made, so a missing competing phase is likelier than usual.", "A partly filled 5f shell has several states in r²SCAN, and a calculation can end in one that is up to 0.1 eV per atom above the lowest, with another gap and another ranking of the magnetic orders. In our tests, r²SCAN's volumes for metals with moments on uranium, plutonium or americium ran from 6% too small to 15% too large.", "The ground state's moments on protactinium are the spins alone, without the orbital moments that spin–orbit coupling brings. The real moments on protactinium, and their order, may be quite different, and in many such metals they vanish.", "DFT can miss strong correlation in the 5f bands of protactinium, so the real states at the Fermi level may be quite different."], "caution": "Some of these results are doubtful; see the notes after them.", "values": {"electron_phonon_coupling_lambda": null, "superconducting_temperature_K": null}, "structure": {"origin_choice": 2, "cell": {"a": 4.309, "c": 8.733}, "sites": [["Pa", "2c", 0.25, 0.25, 0.2754], ["Sb", "2a", 0.75, 0.25, 0], ["Sb", "2c", 0.25, 0.25, 0.6371]], "relaxed_in": "r²SCAN+rVV10", "starting_structure": "a calculated one from the Materials Project"}, "ground_state": {"method": "r²SCAN+rVV10", "program": "dft", "energy_above_hull_meV_per_atom": 0, "magnetic_order": "antiferromagnetic", "kind_of_order_is_decided_in_this_method": false}, "notes_on_the_results": {"notes": ["No value is given. The ground state has moments, which a run in PBEsol didn't keep, and this calculation is of the crystal without them.", "The run's numbers follow all the same. They may be far off.", "The DFT code relaxed the crystal again in r²SCAN, where its volume is 1.4% larger. Linear response gave its harmonic phonons and their coupling to the electrons, on a mesh that stands for a supercell 12 Å wide. The electrons' smearing of 0.4 eV, with which the phonons were calculated, can hide a weak charge-density wave. For the sums over the Fermi surface, the phonons and their coupling were interpolated onto a much denser mesh.", "Coupling: λ = 0.17, with 0.80 states per eV per atom at r²SCAN's Fermi level. The phonons that couple have a logarithmic mean of 12.5 meV and a root mean square of 13.6 meV, so λ⟨ω²⟩ = 32 meV². That product goes inversely as the mass of the atoms that move, so it weighs light atoms most, and compares the strength of scattering only between crystals of like masses. The highest phonon is 19.5 meV.", "Phonons under 13.6 meV give half of λ. By wavevector, the 42% of the zone that couples most strongly gives half. The three lowest of the 18 branches give 14%. By the atoms that move, Pa gives 0.06 and Sb gives 0.11.", "Transition: the isotropic Eliashberg equations give none down to 0.1 K with an assumed repulsion of μ* = 0.13, or even 0.10.", "The coupling makes the electrons 1 + λ = 1.17 times as heavy, and with that their heat capacity over the temperature is γ = 6.62 mJ/(mol K²) per formula unit. The bands alone give a plasma energy of E = 3.0 eV and a Fermi speed of v = 0.35 × 10⁶ m/s, in the mean over directions. With no isotropic transition, no gap, penetration depth or coherence length is given.", "The remaining notes are on the crystal's structure and ground state.", "The magnetic order is undecided, since the lowest states are too close to rank with confidence. Only some starts reach its moments, and DFT often gives such a metal moments that the real one lacks, so this one's may not be real.", "Spin–orbit coupling takes the ground state's density of states at the Fermi level from 0.78 to 1.02 per eV per atom. So large a change may come from a sharp peak, and is then unreliable.", "The moments vanish in a run with spin–orbit coupling, so the magnetic order that is given may exist only without it."]}, "run_times": {"this_property": ["r²SCAN single point, 2 runs (6 atoms): 5 s (64 k-points) and 20 s (512 k-points) on 4 vCPUs (Intel Xeon).", "r²SCAN relaxation (6 atoms, 216 k-points, 5 steps): 12 s on 4 vCPUs (Intel Xeon).", "r²SCAN DFPT electron–phonon coupling with its ground state, Boltzmann resistivity and Eliashberg equations (6 atoms, 216 k-points, 8-point q-mesh, 4,096-point fine k- and q-mesh): 76 min on 16 vCPUs (Intel Xeon).", "Together these used 20 vCPU-hours."]}}